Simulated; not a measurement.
{"material": "amorphous Ho₀.₈Ta₀.₂O₁.₇ on Si", "family": "amorphous insulators on silicon, germanium and other cubic channels", "design": {"channel": "Si", "host": "Ho", "guest": "Ta", "share": 0.2, "nitrogen": 0}, "what": "one periodic stack of amorphous Ho₀.₈Ta₀.₂O₁.₇ and Si(001), with two interfaces", "formula": "Ho32Ta8O84Si88", "method": "A stack is periodic, with two abrupt interfaces on Si(001), and has no native oxide, interlayer, hydrogen or fixed charge. The insulator has just enough extra anions to take the electrons of the faces' cut bonds. The insulator was melted and quenched between the faces by the learned potential PET-MAD, with every mass set to 25 u, under restraints that keep the channel whole, its back bonds free of anions, the anions apart and the film unpolarised. Then r²SCAN relaxed it for up to about eight steps at one k-point, with the channel's inner planes held, and lined up the two sides by the potentials at their atoms. The insulator's edges are medians over 6 cells of the glass alone, which PET-MAD quenched and r²SCAN relaxed. They are from PBE0 with 1/ε∞ of exact exchange, in one snapshot of PET-MAD's zero-point and 300 K vibrations. The channel's edges are HSE06's at r²SCAN's lattice, with the valence edge raised as spin–orbit coupling raises r²SCAN's. The code is our DFT code, but for the channel's lattice and spin–orbit shift and the glass's ε∞, which are VASP's.", "check_against_measurements": {"summary": "This method failed its check, against internal photoemission from one group on 12 channels and photoemission from seven groups on silicon. Between channels, a change in the insulator's conduction edge over the channel's valence edge was 0.68 eV off (root mean square), where 0.5 was allowed and predicting no change gives 0.70. A change of insulator was 0.69 eV off for electrons, against 0.64, and 0.87 for holes, against 0.92. Without silica, both were about twice as far off as predicting no change. Against internal photoemission, the conduction edges of insulators other than silica lay 0.5 eV too low on silicon, on average, and 0.5 eV too high on germanium. Barriers for holes were 0.7 eV too high on average, and Al₂O₃'s and HfO₂'s on silicon 0.9 to 2.3 eV too high. Nine of the alloy channels weren't compared, SiGe among them. The channel's gap, which the barrier for electrons subtracts, is unchecked, as are the density, the permittivity and the bonds.", "properties": {}}, "known_limit": "Where our DFT code holds a lanthanide's 4f shell in the core, it uses pslibrary's PAW files with an added f projector. That projector was set by agreement with VASP, so a repeat in VASP isn't wholly independent.", "caveats": ["The potential feels no long-range field, and it sets where the ions near the interface end up, and so the interface's dipole. Melting eight pairs again in r²SCAN moved their mean barriers by up to 0.7 eV, and the standard errors leave that out.", "A stack has a gap if r²SCAN gives it over 0.3 eV at its one k-point. The others are averaged in, and the mean is unsound if they are the majority.", "The learned potential treated Ho as Y. DFT has Ho with its 4f shell in the core, so the edges leave out any 4f levels.", "By our own rule, a cell is partly crystallised if its cations' strongest Bragg peak is over half a perfect crystal's. Glassy ones have 0.15 to 0.4 of it, and some lie between.", "The hybrid's gaps of these glasses can miss those of real films by about 2 eV either way. Silica's is 9.9 eV against a measured 8.9 (Afanas'ev and Stesmans, 2000)."], "this_stack": {"electron_barrier_ev": 1.561, "hole_barrier_ev": 3.184, "r2scan_gap_at_one_k_point_ev": 1.077}, "mean_of_all_stacks": {"electron_barrier_ev": 1.633, "hole_barrier_ev": 3.113, "percent_with_a_gap": 90.0}, "partly_crystallised": false, "strongest_bragg_peak_of_the_cations": 0.244, "mean_atom_of_the_channel_faces": {"bonds_to_insulator_anions": 2.0, "bonds_to_insulator_cations": 0.0, "bonds_along_the_face": 0.0, "share_with_under_four_bonds": 0.0}, "largest_force_left_ev_angstrom": 0.05, "quench_ps": 13.8, "structure_from_learned_potential": {"lattice_angstrom": [[10.88, 0.0, 0.0], [0.0, 10.88, 0.0], [0.0, 0.0, 30.334]], "sites_fractional": [["Si", 0.958, 0.9876, 0.4535], ["Si", 0.2667, 0.2576, 0.4566], ["Si", 0.9753, 0.4685, 0.449], ["Si", 0.2688, 0.762, 0.4501], ["Si", 0.4825, 0.9655, 0.4573], ["Si", 0.754, 0.2744, 0.446], ["Si", 0.4735, 0.4722, 0.455], ["Si", 0.7726, 0.7597, 0.4457], ["Si", 0.1278, 0.3646, 0.4077], ["Si", 0.3794, 0.1201, 0.4108], ["Si", 0.1201, 0.8804, 0.4105], ["Si", 0.3734, 0.6185, 0.4062], ["Si", 0.6137, 0.3801, 0.4032], ["Si", 0.8675, 0.1289, 0.4038], ["Si", 0.622, 0.8696, 0.4059], ["Si", 0.8824, 0.6199, 0.4026], ["Si", 0.0007, 0.2477, 0.3596], ["Si", 0.2487, 0.0013, 0.3628], ["Si", 0.0051, 0.7532, 0.3602], ["Si", 0.2459, 0.4972, 0.3606], ["Si", 0.497, 0.2444, 0.3604], ["Si", 0.7447, 0.999, 0.3597], ["Si", 0.4984, 0.7447, 0.36], ["Si", 0.7469, 0.5009, 0.3589], ["Si", 0.125, 0.125, 0.3138], ["Si", 0.375, 0.375, 0.3138], ["Si", 0.125, 0.625, 0.3138], ["Si", 0.375, 0.875, 0.3138], ["Si", 0.625, 0.125, 0.3138], ["Si", 0.875, 0.375, 0.3138], ["Si", 0.625, 0.625, 0.3138], ["Si", 0.875, 0.875, 0.3138], ["Si", 0.0, 0.0, 0.269], ["Si", 0.25, 0.25, 0.269], ["Si", 0.0, 0.5, 0.269], ["Si", 0.25, 0.75, 0.269], ["Si", 0.5, 0.0, 0.269], ["Si", 0.75, 0.25, 0.269], ["Si", 0.5, 0.5, 0.269], ["Si", 0.75, 0.75, 0.269], ["Si", 0.125, 0.375, 0.2242], ["Si", 0.375, 0.125, 0.2242], ["Si", 0.125, 0.875, 0.2242], ["Si", 0.375, 0.625, 0.2242], ["Si", 0.625, 0.375, 0.2242], ["Si", 0.875, 0.125, 0.2242], ["Si", 0.625, 0.875, 0.2242], ["Si", 0.875, 0.625, 0.2242], ["Si", 0.0, 0.25, 0.1793], ["Si", 0.25, 0.0, 0.1793], ["Si", 0.0, 0.75, 0.1793], ["Si", 0.25, 0.5, 0.1793], ["Si", 0.5, 0.25, 0.1793], ["Si", 0.75, 0.0, 0.1793], ["Si", 0.5, 0.75, 0.1793], ["Si", 0.75, 0.5, 0.1793], ["Si", 0.125, 0.125, 0.1345], ["Si", 0.375, 0.375, 0.1345], ["Si", 0.125, 0.625, 0.1345], ["Si", 0.375, 0.875, 0.1345], ["Si", 0.625, 0.125, 0.1345], ["Si", 0.875, 0.375, 0.1345], ["Si", 0.625, 0.625, 0.1345], ["Si", 0.875, 0.875, 0.1345], ["Si", 0.9991, 0.0024, 0.0897], ["Si", 0.2474, 0.2543, 0.0911], ["Si", 0.9959, 0.5059, 0.0869], ["Si", 0.2464, 0.7552, 0.0891], ["Si", 0.5023, 1.0, 0.0886], ["Si", 0.75, 0.2521, 0.0895], ["Si", 0.4992, 0.5043, 0.09], ["Si", 0.7529, 0.752, 0.088], ["Si", 0.123, 0.3758, 0.0446], ["Si", 0.3813, 0.1378, 0.0477], ["Si", 0.1295, 0.8871, 0.0435], ["Si", 0.3801, 0.6395, 0.0457], ["Si", 0.6323, 0.3844, 0.0458], ["Si", 0.8792, 0.1333, 0.0449], ["Si", 0.6318, 0.881, 0.0423], ["Si", 0.8814, 0.6395, 0.0382], ["Si", 0.0197, 0.2333, 0.9971], ["Si", 0.2409, 0.038, 0.0032], ["Si", 0.9907, 0.7954, 0.9934], ["Si", 0.2728, 0.4896, 0.0074], ["Si", 0.4886, 0.2786, 0.0024], ["Si", 0.7719, 0.9987, 0.9991], ["Si", 0.5227, 0.741, 0.9972], ["Si", 0.7278, 0.5301, 0.9991], ["O", 0.8606, 0.8739, 0.4624], ["O", 0.7945, 0.3168, 0.6573], ["O", 0.888, 0.5537, 0.7151], ["Ho", 0.0954, 0.1066, 0.5522], ["O", 0.9568, 0.5327, 0.8926], ["O", 0.1052, 0.3228, 0.807], ["Ta", 0.105, 0.8303, 0.5987], ["Ho", 0.8287, 0.8783, 0.9038], ["O", 0.7642, 0.4691, 0.9522], ["Ho", 0.5107, 0.3668, 0.5553], ["Ta", 0.9491, 0.3188, 0.6204], ["O", 0.8443, 0.733, 0.8525], ["Ho", 0.7482, 0.2715, 0.917], ["Ho", 0.7552, 0.0908, 0.5382], ["O", 0.232, 0.5382, 0.9597], ["O", 0.9216, 0.1919, 0.753], ["O", 0.6235, 0.1583, 0.8687], ["Ho", 0.5143, 0.0363, 0.919], ["Ta", 0.7468, 0.6525, 0.7283], ["Ho", 0.709, 0.5165, 0.6325], ["O", 0.5331, 0.9784, 0.5086], ["O", 0.6111, 0.8867, 0.8804], ["O", 0.6034, 0.168, 0.5783], ["Ho", 0.0882, 0.5718, 0.6808], ["O", 0.9843, 0.9556, 0.5952], ["Ho", 0.1506, 0.6371, 0.9028], ["O", 0.3641, 0.2215, 0.5786], ["O", 0.4231, 0.5463, 0.7766], ["O", 0.7275, 0.6912, 0.4907], ["O", 0.0496, 0.7811, 0.9442], ["O", 0.6996, 0.4191, 0.5692], ["Ho", 0.3078, 0.19, 0.8252], ["O", 0.8771, 0.2204, 0.8653], ["Ho", 0.3616, 0.7349, 0.756], ["O", 0.2181, 0.6814, 0.6102], ["O", 0.107, 0.2586, 0.6005], ["O", 0.294, 0.7942, 0.8926], ["O", 0.1401, 0.6461, 0.8313], ["O", 0.4837, 0.108, 0.7908], ["O", 0.1272, 0.1286, 0.9849], ["O", 0.279, 0.4747, 0.6574], ["O", 0.8833, 0.1958, 0.5825], ["O", 0.2294, 0.6907, 0.4939], ["O", 0.9557, 0.2793, 0.9519], ["O", 0.4133, 0.3503, 0.847], ["Ta", 0.7901, 0.5878, 0.8936], ["Ho", 0.4374, 0.4573, 0.7095], ["Ho", 0.0361, 0.3377, 0.884], ["O", 0.959, 0.0527, 0.5021], ["O", 0.6256, 0.6524, 0.8669], ["O", 0.8844, 0.9045, 0.9818], ["Ta", 0.642, 0.1519, 0.8074], ["O", 0.2023, 0.4419, 0.8815], ["Ho", 0.2798, 0.2785, 0.6377], ["O", 0.7129, 0.4319, 0.8748], ["O", 0.4768, 0.7473, 0.6017], ["O", 0.6689, 0.3188, 0.7929], ["O", 0.374, 0.8624, 0.4654], ["O", 0.4201, 0.5835, 0.8905], ["O", 0.4551, 0.7794, 0.8218], ["O", 0.2278, 0.9554, 0.5797], ["Ho", 0.4373, 0.0421, 0.5761], ["Ho", 0.9856, 0.1145, 0.8216], ["O", 0.852, 0.3838, 0.4646], ["O", 0.6688, 0.1539, 0.7273], ["Ho", 0.8137, 0.5331, 0.5308], ["O", 0.7564, 0.0158, 0.8018], ["O", 0.1679, 0.8285, 0.7623], ["O", 0.7014, 0.917, 0.5718], ["O", 0.3219, 0.3019, 0.7523], ["Ho", 0.7845, 0.3391, 0.7312], ["O", 0.34, 0.5079, 0.5677], ["Ta", 0.1795, 0.9753, 0.7283], ["O", 0.5911, 0.7836, 0.7404], ["Ta", 0.3791, 0.6034, 0.6197], ["O", 0.0096, 0.5141, 0.4989], ["O", 0.6895, 0.2153, 0.4885], ["O", 0.7879, 0.7105, 0.9367], ["Ta", 0.4649, 0.7504, 0.8839], ["O", 0.0399, 0.3595, 0.6769], ["O", 0.5141, 0.4871, 0.6247], ["Ho", 0.8257, 0.0046, 0.7286], ["O", 0.3546, 0.922, 0.7182], ["O", 0.5394, 0.5107, 0.5008], ["O", 0.3783, 0.3821, 0.9911], ["O", 0.8407, 0.7939, 0.7555], ["O", 0.366, 0.0516, 0.8736], ["Ho", 0.5678, 0.4837, 0.8254], ["O", 0.4881, 0.0251, 0.6479], ["Ho", 0.6496, 0.1541, 0.6475], ["Ho", 0.0075, 0.7682, 0.8059], ["O", 0.2313, 0.1307, 0.6922], ["O", 0.4925, 0.8006, 0.9492], ["O", 0.6487, 0.4947, 0.7085], ["O", 0.7032, 0.5999, 0.7857], ["O", 0.0323, 0.7353, 0.5563], ["O", 0.7471, 0.6667, 0.581], ["O", 0.138, 0.1555, 0.8712], ["O", 0.4119, 0.6651, 0.6838], ["Ho", 0.3704, 0.4093, 0.9139], ["O", 0.3714, 0.3639, 0.4728], ["O", 0.5296, 0.2398, 0.9519], ["O", 0.7233, 0.0488, 0.9508], ["O", 0.3149, 0.9985, 0.9593], ["O", 0.1693, 0.0827, 0.7772], ["O", 0.1998, 0.1948, 0.498], ["Ho", 0.1179, 0.2666, 0.7369], ["O", 0.7127, 0.7091, 0.6675], ["O", 0.7385, 0.9689, 0.6659], ["O", 0.1852, 0.5648, 0.7401], ["O", 0.021, 0.7614, 0.6499], ["O", 0.9428, 0.4764, 0.5974], ["O", 0.6068, 0.6176, 0.991], ["Ho", 0.4314, 0.1291, 0.7188], ["Ho", 0.6062, 0.769, 0.5427], ["Ho", 0.159, 0.5794, 0.5421], ["O", 0.0204, 0.9784, 0.7078], ["Ho", 0.2376, 0.482, 0.8052], ["O", 0.4729, 0.2742, 0.6741], ["Ho", 0.1973, 0.9757, 0.899], ["Ho", 0.6651, 0.7986, 0.8113], ["O", 0.0068, 0.9278, 0.8549], ["Ho", 0.5372, 0.8363, 0.6717], ["Ho", 0.8271, 0.8325, 0.62]]}, "structure_after_r2scan": {"lattice_angstrom": [[10.88, 0.0, 0.0], [0.0, 10.88, 0.0], [0.0, 0.0, 30.334]], "sites_fractional": [["Si", 0.9578, 0.9806, 0.4519], ["Si", 0.2676, 0.2557, 0.4558], ["Si", 0.9698, 0.4687, 0.4503], ["Si", 0.2695, 0.7523, 0.447], ["Si", 0.4777, 0.9594, 0.4567], ["Si", 0.7566, 0.2625, 0.4425], ["Si", 0.4835, 0.4595, 0.4537], ["Si", 0.7646, 0.7609, 0.4433], ["Si", 0.127, 0.3671, 0.4091], ["Si", 0.3773, 0.1161, 0.4107], ["Si", 0.1197, 0.8743, 0.4101], ["Si", 0.3817, 0.6126, 0.4058], ["Si", 0.6161, 0.3706, 0.4009], ["Si", 0.8739, 0.1229, 0.4017], ["Si", 0.6188, 0.872, 0.4041], ["Si", 0.8782, 0.618, 0.4029], ["Si", 0.003, 0.2491, 0.3594], ["Si", 0.247, 0.9983, 0.3623], ["Si", 0.0024, 0.7506, 0.36], ["Si", 0.2471, 0.4964, 0.3608], ["Si", 0.4934, 0.2402, 0.3593], ["Si", 0.7448, 0.9987, 0.3586], ["Si", 0.4982, 0.7438, 0.359], ["Si", 0.7458, 0.4987, 0.3583], ["Si", 0.125, 0.125, 0.3138], ["Si", 0.375, 0.375, 0.3138], ["Si", 0.125, 0.625, 0.3138], ["Si", 0.375, 0.875, 0.3138], ["Si", 0.625, 0.125, 0.3138], ["Si", 0.875, 0.375, 0.3138], ["Si", 0.625, 0.625, 0.3138], ["Si", 0.875, 0.875, 0.3138], ["Si", 0.0, 0.0, 0.269], ["Si", 0.25, 0.25, 0.269], ["Si", 0.0, 0.5, 0.269], ["Si", 0.25, 0.75, 0.269], ["Si", 0.5, 0.0, 0.269], ["Si", 0.75, 0.25, 0.269], ["Si", 0.5, 0.5, 0.269], ["Si", 0.75, 0.75, 0.269], ["Si", 0.125, 0.375, 0.2242], ["Si", 0.375, 0.125, 0.2242], ["Si", 0.125, 0.875, 0.2242], ["Si", 0.375, 0.625, 0.2242], ["Si", 0.625, 0.375, 0.2242], ["Si", 0.875, 0.125, 0.2242], ["Si", 0.625, 0.875, 0.2242], ["Si", 0.875, 0.625, 0.2242], ["Si", 0.0, 0.25, 0.1793], ["Si", 0.25, 0.0, 0.1793], ["Si", 0.0, 0.75, 0.1793], ["Si", 0.25, 0.5, 0.1793], ["Si", 0.5, 0.25, 0.1793], ["Si", 0.75, 0.0, 0.1793], ["Si", 0.5, 0.75, 0.1793], ["Si", 0.75, 0.5, 0.1793], ["Si", 0.125, 0.125, 0.1345], ["Si", 0.375, 0.375, 0.1345], ["Si", 0.125, 0.625, 0.1345], ["Si", 0.375, 0.875, 0.1345], ["Si", 0.625, 0.125, 0.1345], ["Si", 0.875, 0.375, 0.1345], ["Si", 0.625, 0.625, 0.1345], ["Si", 0.875, 0.875, 0.1345], ["Si", 0.9999, 0.0005, 0.0891], ["Si", 0.2469, 0.2547, 0.0902], ["Si", 0.9963, 0.5052, 0.0863], ["Si", 0.247, 0.754, 0.0886], ["Si", 0.5018, 0.9997, 0.0882], ["Si", 0.7499, 0.2513, 0.0892], ["Si", 0.4999, 0.5028, 0.0896], ["Si", 0.7526, 0.7516, 0.0872], ["Si", 0.1223, 0.376, 0.0425], ["Si", 0.3796, 0.1356, 0.0465], ["Si", 0.1291, 0.8843, 0.0418], ["Si", 0.3792, 0.636, 0.0448], ["Si", 0.6306, 0.3807, 0.0445], ["Si", 0.8779, 0.1303, 0.0443], ["Si", 0.6294, 0.8796, 0.0408], ["Si", 0.8796, 0.6366, 0.0369], ["Si", 0.0182, 0.2292, 0.9966], ["Si", 0.2396, 0.0362, 0.0015], ["Si", 0.9889, 0.7915, 0.9919], ["Si", 0.2737, 0.4882, 0.0045], ["Si", 0.4866, 0.2755, 0.0007], ["Si", 0.7721, 0.996, 0.9975], ["Si", 0.5223, 0.7355, 0.9962], ["Si", 0.7262, 0.526, 0.9976], ["O", 0.8565, 0.8705, 0.4608], ["O", 0.7927, 0.3028, 0.6557], ["O", 0.8764, 0.5448, 0.7087], ["Ho", 0.0899, 0.1067, 0.5503], ["O", 0.9541, 0.5198, 0.8903], ["O", 0.1106, 0.3007, 0.8101], ["Ta", 0.1058, 0.8311, 0.597], ["Ho", 0.8265, 0.8698, 0.9033], ["O", 0.7624, 0.4628, 0.9505], ["Ho", 0.5072, 0.3638, 0.5594], ["Ta", 0.9461, 0.3122, 0.6185], ["O", 0.8473, 0.7252, 0.8508], ["Ho", 0.7471, 0.2657, 0.916], ["Ho", 0.7558, 0.0894, 0.5375], ["O", 0.237, 0.5382, 0.9561], ["O", 0.9188, 0.1897, 0.7525], ["O", 0.6212, 0.1523, 0.8688], ["Ho", 0.5144, 0.0315, 0.9186], ["Ta", 0.7388, 0.6451, 0.726], ["Ho", 0.7156, 0.5134, 0.6302], ["O", 0.5266, 0.9713, 0.5086], ["O", 0.6171, 0.88, 0.8805], ["O", 0.6006, 0.1657, 0.5767], ["Ho", 0.0671, 0.5441, 0.6768], ["O", 0.9804, 0.9527, 0.5956], ["Ho", 0.1415, 0.63, 0.9003], ["O", 0.3621, 0.223, 0.5804], ["O", 0.4063, 0.5435, 0.7733], ["O", 0.7044, 0.6971, 0.4871], ["O", 0.0453, 0.7744, 0.9419], ["O", 0.7025, 0.4084, 0.5698], ["Ho", 0.3058, 0.1822, 0.8249], ["O", 0.8765, 0.2165, 0.8638], ["Ho", 0.3836, 0.7422, 0.7556], ["O", 0.2218, 0.6849, 0.6062], ["O", 0.1061, 0.2661, 0.5943], ["O", 0.2945, 0.781, 0.8892], ["O", 0.1303, 0.6371, 0.8282], ["O", 0.4822, 0.1027, 0.7901], ["O", 0.1273, 0.1281, 0.9827], ["O", 0.2758, 0.4707, 0.6556], ["O", 0.8889, 0.192, 0.577], ["O", 0.2281, 0.669, 0.488], ["O", 0.9522, 0.2717, 0.9508], ["O", 0.4081, 0.3438, 0.8453], ["Ta", 0.7888, 0.5782, 0.8923], ["Ho", 0.4362, 0.4519, 0.7067], ["Ho", 0.039, 0.3246, 0.8851], ["O", 0.9587, 0.0482, 0.5], ["O", 0.6292, 0.6479, 0.8646], ["O", 0.8823, 0.8997, 0.9792], ["Ta", 0.6382, 0.1465, 0.8077], ["O", 0.1989, 0.439, 0.8798], ["Ho", 0.2666, 0.2724, 0.6381], ["O", 0.7044, 0.4258, 0.8734], ["O", 0.4772, 0.7456, 0.6011], ["O", 0.66, 0.3128, 0.7911], ["O", 0.3701, 0.8549, 0.4645], ["O", 0.4268, 0.5737, 0.8833], ["O", 0.465, 0.7798, 0.8206], ["O", 0.2252, 0.9625, 0.5797], ["Ho", 0.4311, 0.0443, 0.575], ["Ho", 0.9902, 0.1128, 0.8205], ["O", 0.8473, 0.3777, 0.4618], ["O", 0.6667, 0.1498, 0.7242], ["Ho", 0.7729, 0.5238, 0.5208], ["O", 0.7487, 0.0079, 0.7992], ["O", 0.1785, 0.8109, 0.7582], ["O", 0.7066, 0.9162, 0.5711], ["O", 0.3255, 0.2877, 0.7514], ["Ho", 0.7755, 0.3265, 0.7295], ["O", 0.3407, 0.5091, 0.5654], ["Ta", 0.1808, 0.9681, 0.7286], ["O", 0.5887, 0.779, 0.7384], ["Ta", 0.377, 0.6011, 0.6183], ["O", 0.9894, 0.5151, 0.5015], ["O", 0.6931, 0.1982, 0.4841], ["O", 0.7861, 0.7024, 0.9348], ["Ta", 0.4677, 0.7439, 0.8826], ["O", 0.0437, 0.333, 0.6725], ["O", 0.516, 0.4864, 0.6229], ["Ho", 0.8211, 0.9999, 0.7281], ["O", 0.3599, 0.9236, 0.7172], ["O", 0.5622, 0.4848, 0.4992], ["O", 0.3779, 0.3799, 0.9877], ["O", 0.8358, 0.7834, 0.7541], ["O", 0.3681, 0.0394, 0.8717], ["Ho", 0.5596, 0.4801, 0.8248], ["O", 0.486, 0.0183, 0.6441], ["Ho", 0.6426, 0.146, 0.6465], ["Ho", 0.0073, 0.7683, 0.8032], ["O", 0.2263, 0.1227, 0.6917], ["O", 0.4896, 0.793, 0.9474], ["O", 0.6423, 0.4878, 0.7062], ["O", 0.6919, 0.5934, 0.7834], ["O", 0.0491, 0.75, 0.549], ["O", 0.7418, 0.6599, 0.5767], ["O", 0.1391, 0.1445, 0.8726], ["O", 0.4092, 0.6618, 0.6829], ["Ho", 0.3682, 0.409, 0.9115], ["O", 0.3759, 0.3592, 0.4715], ["O", 0.5284, 0.2328, 0.9504], ["O", 0.7238, 0.0455, 0.9487], ["O", 0.313, 0.9958, 0.957], ["O", 0.1744, 0.0702, 0.7782], ["O", 0.2023, 0.1911, 0.4973], ["Ho", 0.1182, 0.2722, 0.7377], ["O", 0.7071, 0.7052, 0.6651], ["O", 0.7355, 0.9616, 0.6651], ["O", 0.1355, 0.4788, 0.739], ["O", 0.0143, 0.7465, 0.6443], ["O", 0.9418, 0.48, 0.6081], ["O", 0.6049, 0.6121, 0.9874], ["Ho", 0.4257, 0.129, 0.7189], ["Ho", 0.6036, 0.7771, 0.543], ["Ho", 0.1528, 0.5806, 0.5404], ["O", 0.0166, 0.9658, 0.7127], ["Ho", 0.2279, 0.4739, 0.8041], ["O", 0.4683, 0.2686, 0.6718], ["Ho", 0.2006, 0.9653, 0.8973], ["Ho", 0.6722, 0.7913, 0.8106], ["O", 0.0089, 0.9228, 0.8504], ["Ho", 0.5359, 0.8333, 0.6686], ["Ho", 0.8268, 0.8265, 0.6192]]}, "definitions": "The barrier for holes is the channel's valence edge less the insulator's, and that for electrons is the insulator's conduction edge less the channel's. By our own rule, the glass's valence edge passes over one filled level for every 20 anions, which in oxides usually puts it 0.2 to 0.7 eV under the highest, and with nitrogen can put it further. Its conduction edge passes over up to as many empty levels that are spread over fewer than ten atoms.", "run_times": ["r²SCAN and HSE06 on the channel's crystal in our DFT code (8 atoms): 26 s on 16 vCPUs (Intel Xeon).", "melt, quench and vibrations of the glass with PET-MAD, 6 runs (97 atoms): 1,754 to 2,064 s each on 4 vCPUs (AMD EPYC).", "r²SCAN relaxation of the glass in our DFT code, 6 runs (97 atoms): 87 to 272 s each on 16 vCPUs (AMD EPYC).", "levels of the glass in our DFT code, once with HSE06 and twice with dielectric-dependent PBE0, 6 runs (97 atoms): 202 to 281 s each on 16 vCPUs (AMD EPYC).", "melt and quench of the insulator on the channel with PET-MAD, 10 runs (212 atoms): 941 to 1,271 s each on 16 vCPUs (AMD EPYC).", "r²SCAN relaxation of the stack in our DFT code, 10 runs (212 atoms): 132 to 377 s each on 16 vCPUs (AMD EPYC, Intel Xeon)."]}